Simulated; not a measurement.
{"material": "amorphous SiO₂/largely crystalline HfO₂ with an oxide layer of 75% Mg and 25% Sc", "family": "dipole layers between amorphous silica and largely crystalline hafnia", "design": {"dopant": "Mg", "codopant": "Sc", "share": 25}, "added_cations_1e14_per_cm2": {"Mg": 5.44, "Sc": 1.81}, "method": "Learned potentials made this structure. NEP89 quenched the two films, and PET-MAD relaxed them, and then, with every mass set to 25 u, melted the middle of the stack at 5000 K, held it at 3200 K for 4.5 ps, cooled it to 1400 K in 9 ps and then to 100 K, and relaxed it. r²SCAN at 500 eV (PAW, Γ point, dipole correction) then relaxed it for up to 12 steps, towards 0.12 eV/Å. Atoms tagged 0 stayed where the potentials put them, and those tagged 2 moved as one body. The undoped stacks' and crystalline oxides' values were calculated beforehand in the DFT code, with the same PAW files. A threshold shift is the vacuum step of a blank, which is the same stack with a layer of HfO₂, less this stack's.", "check_against_measurements": "This method missed its check: for six elements, differences between mean shifts were 0.32 V off, where 0.25 was allowed and predicting no change gives 0.44. That supports a large change's direction, and not its size. The other quantities are unchecked. Measured with Sc alone, in other stacks: −0.05 V for a whole film of its oxide, with fixed charge taken out (Adachi et al., ECS Transactions 11(4), 157, 2007).", "limits": "There is no silicon channel, gate metal or fixed charge, and the layer was put at the interface by hand. The potentials have no explicit long-range electrostatics. PET-MAD's energies favour large dipoles more than r²SCAN's do, so it probably exaggerates differences between layers. The slab's free faces can set its gap. The melt's height is fixed by an assumed volume for each oxide, which the added thickness mostly repeats.", "note": "This is one small glass. Its step scatters from glass to glass by 0.6 to 1.2 V, depending on the layer, so only the mean of many is a prediction. A state's shares are as the DFT code divides it among the atoms, and another division would give other shares.", "zero_of_the_shifts": "The blank only adds HfO₂ to HfO₂, which should shift nothing, yet its vacuum step lies 0.26 ± 0.05 V from that of the stack with no layer, for an unknown cause. So the zero of these shifts is unsure by about that much, and those from the blank were mostly more negative than the measured ones.", "threshold_shift_of_all_cells_V": {"mean": -0.385, "standard_error": 0.079, "cells": 128, "mean_from_the_stack_with_no_layer": -0.121}, "r2SCAN": {"vacuum_step_hafnia_less_silica_eV": -1.172, "slab_gap_eV": 3.927, "highest_filled_state_shares": {"O": 0.93, "Si": 0.0, "Hf": 0.05, "Mg": 0.01, "Sc": 0.0}, "lowest_empty_state_shares": {"O": 0.34, "Si": 0.02, "Hf": 0.12, "Mg": 0.01, "Sc": 0.51}, "threshold_shift_V": -0.518, "largest_force_left_eV_per_angstrom": 0.092, "dopants": {"Mg": {"effective_coordination_number": 4.06, "oxygen_bond_angstrom": 2.015, "share_of_its_oxygens_on_Si": 0.78, "share_of_its_oxygens_on_Hf": 0.33}, "Sc": {"effective_coordination_number": 4.89, "oxygen_bond_angstrom": 2.095, "share_of_its_oxygens_on_Si": 0.6, "share_of_its_oxygens_on_Hf": 0.5}}, "Si_O_Si_bridges": 40, "oxygens_on_one_Si": 16, "O_O_bonds": 0}, "structure_from_the_learned_potentials": {"cell_angstrom": [10.5, 10.5, 28.0], "elements": "O O O O O O O O O Si O O Si Si O Si Si Si O O O O O O O Si O O O O O Si O O O O O O O O O O Si Si Si O Si O O O Si O O O Si Si O O Si Si Si O Si O Si Si O O Si O Si Si O Hf O O O O O O O Hf Hf O O O Hf Hf O Hf O O O Hf Hf O Hf O O O Hf O O O O O O Hf O O O O Hf O O Hf O Hf Hf O O O O Hf O Hf O O O O O Hf O Hf Hf O Hf Hf O Hf O Hf O O Mg O O Mg Mg Mg O O O Mg Sc Sc O O Mg O O", "tags": "10010001001010111010110111011000110111100011001000000010111011111011000022212112122111212112221111111212121121222111112212211211122222122122212211111111111111111", "positions_angstrom": [[3.171, 0.625, 10.429], [7.977, 2.748, 6.782], [0.426, 9.484, 7.365], [3.022, 8.694, 13.024], [2.584, 2.646, 5.655], [4.185, 0.449, 6.116], [9.515, 9.741, 5.178], [1.46, 5.547, 9.685], [2.039, 4.202, 7.681], [7.746, 1.691, 7.978], [0.558, 7.557, 11.198], [6.371, 1.012, 7.521], [2.362, 1.668, 9.351], [0.568, 9.525, 5.738], [5.2, 5.07, 10.872], [5.466, 5.648, 9.389], [1.664, 6.412, 11.027], [9.56, 9.828, 8.152], [6.818, 9.982, 9.922], [1.297, 8.131, 5.241], [8.516, 6.037, 10.14], [4.849, 8.874, 10.964], [8.597, 4.931, 5.541], [8.749, 8.193, 11.746], [7.466, 2.056, 9.528], [3.599, 0.119, 15.371], [0.085, 3.268, 6.153], [5.826, 4.281, 13.283], [9.231, 5.726, 12.821], [8.351, 9.051, 7.397], [9.152, 0.88, 7.982], [5.559, 10.349, 6.774], [3.6, 2.763, 12.112], [6.946, 6.407, 12.286], [2.138, 6.81, 7.417], [1.094, 2.172, 10.24], [9.826, 9.462, 9.702], [5.66, 1.495, 11.369], [1.627, 5.331, 12.209], [9.245, 4.48, 8.125], [2.243, 1.184, 7.807], [7.773, 6.522, 7.492], [8.443, 6.581, 11.702], [3.904, 7.952, 11.935], [9.147, 3.828, 6.616], [1.614, 5.299, 5.358], [4.142, 1.907, 10.857], [8.038, 7.598, 5.155], [1.598, 0.23, 5.405], [6.657, 4.666, 8.752], [1.607, 3.85, 6.163], [4.051, 5.562, 8.675], [10.165, 6.702, 6.521], [6.602, 9.758, 5.634], [7.116, 0.924, 10.67], [1.216, 6.734, 6.082], [0.42, 2.595, 13.031], [4.544, 6.727, 12.846], [5.682, 8.845, 9.537], [2.69, 1.112, 6.238], [5.568, 5.574, 12.355], [3.054, 7.172, 10.791], [10.124, 8.886, 11.204], [5.98, 7.223, 9.399], [10.149, 3.075, 14.403], [8.066, 5.465, 8.672], [3.68, 2.72, 9.497], [0.338, 10.062, 12.066], [8.619, 6.443, 6.119], [5.19, 9.317, 8.006], [2.451, 5.576, 8.429], [8.099, 9.102, 5.785], [5.622, 3.991, 21.027], [4.153, 7.492, 22.415], [2.857, 2.245, 22.79], [1.796, 5.811, 19.01], [5.299, 9.241, 22.84], [6.93, 2.185, 19.187], [2.004, 4.03, 17.111], [8.152, 3.993, 20.837], [9.232, 10.454, 16.896], [6.739, 5.741, 21.318], [1.488, 2.244, 21.315], [4.391, 5.812, 19.005], [7.608, 2.989, 16.97], [9.869, 7.256, 17.44], [1.49, 9.243, 21.312], [0.84, 5.85, 16.843], [0.05, 2.241, 22.841], [2.963, 0.58, 18.722], [6.073, 1.906, 15.196], [2.858, 9.246, 22.787], [2.856, 5.747, 22.789], [4.152, 0.491, 22.417], [0.578, 2.562, 17.527], [6.731, 0.382, 17.199], [3.302, 4.101, 18.719], [1.49, 6.601, 15.095], [4.263, 2.203, 18.889], [0.031, 4.522, 15.016], [5.877, 5.861, 17.199], [2.902, 7.493, 20.83], [1.338, 0.606, 17.513], [5.297, 5.741, 22.84], [3.624, 1.042, 14.042], [8.107, 5.744, 22.794], [1.788, 2.39, 19.212], [5.636, 2.2, 17.33], [0.372, 3.994, 21.028], [7.004, 7.707, 17.204], [0.373, 7.494, 21.027], [0.051, 9.243, 22.84], [9.403, 7.493, 22.42], [8.527, 2.962, 14.175], [2.158, 9.85, 15.263], [5.616, 9.134, 17.224], [6.848, 5.487, 15.648], [8.325, 7.605, 18.703], [4.151, 3.991, 22.418], [8.153, 0.493, 20.836], [6.988, 9.224, 19.192], [8.109, 2.245, 22.795], [8.154, 7.492, 20.836], [0.399, 9.267, 17.586], [9.542, 2.044, 18.793], [6.74, 2.243, 21.32], [4.214, 9.35, 18.626], [9.552, 9.258, 19.095], [1.741, 9.26, 19.221], [2.902, 0.493, 20.831], [5.624, 0.493, 21.028], [9.405, 0.492, 22.419], [0.374, 0.493, 21.024], [1.488, 5.745, 21.314], [3.161, 7.453, 18.707], [5.299, 2.242, 22.845], [6.74, 9.243, 21.317], [8.258, 0.374, 18.671], [5.626, 7.492, 21.027], [9.402, 3.992, 22.422], [8.108, 9.245, 22.793], [8.349, 3.738, 18.689], [2.9, 3.993, 20.834], [0.05, 5.743, 22.843], [1.972, 10.274, 13.244], [10.31, 2.029, 15.662], [4.714, 9.418, 15.429], [2.921, 7.945, 15.18], [10.148, 1.38, 11.57], [0.476, 5.841, 13.679], [8.273, 0.939, 11.731], [4.86, 4.05, 17.21], [9.997, 4.391, 17.779], [7.717, 4.806, 14.092], [8.108, 1.57, 15.669], [5.175, 2.343, 13.518], [7.358, 5.652, 18.879], [4.432, 7.298, 16.913], [1.752, 3.424, 11.796], [1.851, 7.755, 17.201], [3.932, 0.922, 16.783]]}, "structure_after_r2SCAN": {"cell_angstrom": [10.5, 10.5, 28.0], "elements": "O O O O O O O O O Si O O Si Si O Si Si Si O O O O O O O Si O O O O O Si O O O O O O O O O O Si Si Si O Si O O O Si O O O Si Si O O Si Si Si O Si O Si Si O O Si O Si Si O Hf O O O O O O O Hf Hf O O O Hf Hf O Hf O O O Hf Hf O Hf O O O Hf O O O O O O Hf O O O O Hf O O Hf O Hf Hf O O O O Hf O Hf O O O O O Hf O Hf Hf O Hf Hf O Hf O Hf O O Mg O O Mg Mg Mg O O O Mg Sc Sc O O Mg O O", "tags": "10010001001010111010110111011000110111100011001000000010111011111011000022212112122111212112221111111212121121222111112212211211122222122122212211111111111111111", "positions_angstrom": [[3.162, 0.652, 10.436], [7.977, 2.748, 6.782], [0.426, 9.484, 7.365], [3.032, 8.738, 12.946], [2.584, 2.646, 5.655], [4.185, 0.449, 6.116], [9.515, 9.741, 5.178], [1.448, 5.589, 9.671], [2.039, 4.202, 7.681], [7.746, 1.691, 7.978], [0.595, 7.602, 11.222], [6.371, 1.012, 7.521], [2.385, 1.688, 9.327], [0.568, 9.525, 5.738], [5.21, 5.106, 10.862], [5.47, 5.661, 9.375], [1.702, 6.465, 10.998], [9.56, 9.828, 8.152], [6.864, 9.984, 9.883], [1.297, 8.131, 5.241], [8.537, 6.081, 10.105], [4.89, 8.918, 10.936], [8.597, 4.931, 5.541], [8.768, 8.23, 11.733], [7.471, 2.077, 9.518], [3.686, 0.153, 15.21], [0.085, 3.268, 6.153], [5.848, 4.329, 13.255], [9.288, 5.741, 12.722], [8.351, 9.051, 7.397], [9.152, 0.88, 7.982], [5.559, 10.349, 6.774], [3.653, 2.843, 12.012], [6.982, 6.43, 12.251], [2.138, 6.81, 7.417], [1.118, 2.231, 10.178], [9.848, 9.468, 9.693], [5.681, 1.486, 11.318], [1.717, 5.38, 12.168], [9.245, 4.48, 8.125], [2.243, 1.184, 7.807], [7.773, 6.522, 7.492], [8.469, 6.622, 11.657], [3.932, 7.996, 11.88], [9.147, 3.828, 6.616], [1.614, 5.299, 5.358], [4.173, 1.922, 10.802], [8.038, 7.598, 5.155], [1.598, 0.23, 5.405], [6.657, 4.666, 8.752], [1.607, 3.85, 6.163], [4.051, 5.562, 8.675], [10.165, 6.702, 6.521], [6.602, 9.758, 5.634], [7.142, 0.921, 10.642], [1.216, 6.734, 6.082], [0.502, 2.643, 12.91], [4.579, 6.79, 12.81], [5.715, 8.854, 9.516], [2.69, 1.112, 6.238], [5.592, 5.621, 12.335], [3.088, 7.222, 10.727], [10.145, 8.924, 11.202], [5.992, 7.232, 9.383], [10.215, 3.122, 14.26], [8.066, 5.465, 8.672], [3.739, 2.696, 9.416], [0.345, 10.115, 12.046], [8.619, 6.443, 6.119], [5.19, 9.317, 8.006], [2.451, 5.576, 8.429], [8.099, 9.102, 5.785], [5.763, 4.038, 20.8], [4.293, 7.538, 22.187], [2.998, 2.291, 22.562], [1.922, 5.854, 18.788], [5.44, 9.288, 22.613], [7.054, 2.226, 18.965], [2.129, 4.054, 16.897], [8.293, 4.039, 20.61], [9.341, 10.484, 16.671], [6.88, 5.788, 21.091], [1.629, 2.291, 21.087], [4.509, 5.86, 18.789], [7.748, 2.998, 16.752], [9.991, 7.302, 17.236], [1.63, 9.29, 21.085], [0.959, 5.882, 16.699], [0.191, 2.288, 22.614], [3.087, 0.63, 18.51], [6.157, 1.932, 15.019], [2.998, 9.293, 22.56], [2.997, 5.794, 22.561], [4.293, 0.538, 22.19], [0.692, 2.604, 17.334], [6.855, 0.424, 16.976], [3.434, 4.133, 18.498], [1.617, 6.606, 14.95], [4.397, 2.246, 18.697], [0.064, 4.565, 14.887], [6.001, 5.913, 17.014], [3.043, 7.54, 20.603], [1.44, 0.66, 17.333], [5.438, 5.787, 22.613], [3.651, 1.074, 13.883], [8.248, 5.791, 22.566], [1.925, 2.449, 18.991], [5.762, 2.248, 17.137], [0.513, 4.04, 20.801], [7.131, 7.757, 16.989], [0.514, 7.54, 20.8], [0.192, 9.29, 22.613], [9.544, 7.539, 22.193], [8.607, 2.976, 13.981], [2.246, 9.877, 15.169], [5.75, 9.181, 17.006], [7.016, 5.515, 15.51], [8.45, 7.66, 18.481], [4.292, 4.037, 22.191], [8.293, 0.54, 20.608], [7.112, 9.275, 18.962], [8.249, 2.292, 22.568], [8.295, 7.538, 20.608], [0.536, 9.311, 17.367], [9.662, 2.094, 18.592], [6.88, 2.29, 21.093], [4.345, 9.404, 18.401], [9.681, 9.312, 18.871], [1.876, 9.302, 18.998], [3.043, 0.54, 20.604], [5.765, 0.54, 20.8], [9.546, 0.538, 22.191], [0.514, 0.54, 20.796], [1.628, 5.791, 21.087], [3.297, 7.513, 18.493], [5.44, 2.289, 22.617], [6.881, 9.289, 21.09], [8.39, 0.423, 18.451], [5.767, 7.539, 20.799], [9.543, 4.039, 22.194], [8.249, 9.292, 22.565], [8.465, 3.783, 18.462], [3.04, 4.04, 20.606], [0.19, 5.79, 22.615], [2.011, 10.338, 13.154], [10.389, 2.06, 15.49], [4.829, 9.488, 15.228], [3.036, 7.964, 15.041], [10.179, 1.435, 11.502], [0.524, 5.904, 13.58], [8.312, 0.932, 11.686], [4.989, 4.093, 17.005], [10.122, 4.444, 17.612], [7.806, 4.803, 13.956], [8.2, 1.551, 15.456], [5.192, 2.396, 13.416], [7.471, 5.702, 18.677], [4.559, 7.354, 16.693], [1.812, 3.49, 11.712], [1.981, 7.797, 17.012], [4.032, 0.989, 16.592]]}, "run_times": ["melt and quench of 2 cells with the learned potential PET-MAD, 64 runs (161 atoms): 1,972 to 5,791 s each on 4 vCPUs (AMD EPYC, Intel Xeon).", "r²SCAN relaxation, 128 runs (161 atoms): 85 to 767 s each on 16 vCPUs (AMD EPYC, Intel Xeon).", "HSE06 single point, 4 runs (161 atoms): 411 to 1,130 s each on 16 vCPUs (AMD EPYC, Intel Xeon)."]}